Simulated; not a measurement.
{"defect": "a dangling bond on Si, backed by two Si and one Ge (a model of the Pb1 centre)", "passivant": "O", "place": "1.0 Å into the Si₀.₇₅Ge₀.₂₅ from interface 1, strained Si₀.₇₅Ge₀.₂₅(001) under SiO₂", "stack": "SiO₂ on strained Si₀.₇₅Ge₀.₂₅(001)", "series": ["one dangling bond's passivants (at H109, a dangling bond on Si, backed by two Si and one Ge (a model of the Pb1 centre)) in a stack of SiO₂ on strained Si₀.₇₅Ge₀.₂₅(001), by the passivant", "O on the dangling bonds in a stack of SiO₂ on strained Si₀.₇₅Ge₀.₂₅(001)"], "model": "The clean cell has 208 atoms and is 10.9 × 10.9 Å in the plane. It repeats 18 Å of Si₀.₇₅Ge₀.₂₅ and 12 Å of amorphous SiO₂, with no vacuum. In the plane the Si₀.₇₅Ge₀.₂₅ has r²SCAN's lattice constant of Si (a = 5.444 Å). The alloy is ordered, but its atoms that bond to the film's anions are all Si, and so are those that bear H. Its band edges are those of a 16-atom cell of another order, which in r²SCAN lay within 0.06 eV (about 10% of the gap) of the mean of six random 64-atom ones. The film is one small, fully bonded network of about 2.2 g/cm³, which stands in for the glass. The channel's atoms with one, two and three bonds to O number 2, 5 and 2 at interface 1, and 2, 5 and 0 at interface 2. The cell has the bonds of a model of SiO₂ on Si(001). That is one of 48 networks that were annealed by switching bonds under a model of springs, with six H atoms on chosen sorts of site. The learned potential PET-MAD relaxed the lowest, and r²SCAN chose among eight for a low energy, a clean gap, a small field in the channel and a usual density. The cell was aged until 47 anneals and pushes with PET-MAD proposed nothing that r²SCAN put 0.01 eV lower. r²SCAN then relaxed its atoms and its period. A real interface has many local structures, and this is only one. The disorder of so small a cell leaves a built-in field of about 0.5 V/nm in the film, in HSE06, which shifts its levels with depth. The alloy's order has two planes of pure Si and two of half Ge in turn, which a trend with depth will follow. The three planes beside interface 2 have no Ge.", "method": "Plane-wave PAW DFT in our DFT code, with waves that fade out about a cutoff of 510 eV and end at 561, the one k-point (¼, ¼, ¼) and 0.01 eV of Gaussian smearing. The meta-GGA r²SCAN and the screened hybrid HSE06 each relaxed all the atoms, at a fixed lattice. The learned potential PET-MAD, which knows no charge, relaxed 12 starts of the bare defect and 84 with the passivant, and proposed their forms. Rough neutral single points, and then the relaxed states' orbitals, suggested which charges could be stable with the Fermi level between about -1.6 and 2.5 eV on HSE06's scale below. No charge past ±4 was tried, nor past ±2 in a cell that differs from the clean one only by an O atom or an added H. r²SCAN relaxed the likeliest forms, and any that were built by rule, with the charge +1, 0 or −1 when bare and +1, 0 or −1 with the passivant. In each charge that the passivated one held, it also relaxed any new form among the lowest two that another learned potential found from those forms and 32 or more distortions. For the passivated defect that search had two rounds, whose starts and forms are counted together, repeats included. The second had more and other distortions, and handed up to twice as many forms to r²SCAN. HSE06 relaxed the lowest of them, and further starts. Each charge's lowest state was then solved again with a free spin and a search for lower electronic states. A charge counts only if it stays at the defect, and its periodic images are removed by this study's own solution of Komsa and Pasquarello's model for layered dielectrics. The single points are only of the charges that HSE06 holds. So small a cell can't show a shallow level. A layer's band edges are calculated apart, in the same functional on a k-mesh, and lined up by the potential at its inner atoms. They are the bulk material's, and lack a thin layer's confinement, though a monolayer's are those of the lone sheet. A crystal's have r²SCAN's shift from spin–orbit coupling, which nothing else has, and a glass's lie in the tails of its bands. No energy has vibrations or temperature.", "known_errors": "Against 10 measured activation energies of H₂'s reaction with dangling bonds and of the H's loss, with zero-point terms, HSE06 was 0.35 eV off on average (16% of their size). That missed our marks, but beat predicting no change between like cases. The others' mean misses were: HISS 0.36 eV (17%), r²SCAN 0.39 eV (18%). At the Si and Ge of a channel, its barriers counted from H₂ in the gas were on average 0.33 eV too low (21%), and its energies to free an H atom 0.48 eV too high (18%). Some of the measured barriers count from H₂ dissolved in the oxide, which could move that first error by 0.1 eV (6%) either way. Those are all in Si, SiGe, SiC or SiO₂, and no other material's, passivant's or step's energy was checked. r²SCAN's anharmonic X–H stretches were on average 2.6% from 12 measured ones, some of them on free surfaces. That failed our check, as it did no better between like cases than predicting no change. Against 10 measured levels of dangling bonds at Si and SiC under SiO₂, HSE06 was 0.58 eV off on average (28% of the gap). That failed our check, as it did no better between like cases than predicting no change. On Si its +1/0 levels were on average 0.31 eV too low (28%), and its 0/−1 levels 0.13 eV too high (12%). On SiC those of a C adatom over a second-layer C, which may not be the measured centre, were 2.01 eV too high (62%). Against 46 measured levels of main-group defects in bulk crystals, placed in the middle of such stacks' channels, HSE06 gave a value for 43, and was 0.13 eV off on average (7% of the gap). That missed our marks, but beat predicting no change between like cases. Against 24 measured levels of transition metals placed likewise, HSE06 was 0.18 eV off on average (13% of the gap). That passed our check. Against 9 measured levels in insulators, which are less surely assigned, HSE06 gave a value for 7, and was 0.54 eV off on average (8% of the insulator's calculated gap), mostly too low. That missed our marks, but beat predicting no change between like cases. Against 36 measured valence offsets at insulators, HSE06 was 0.73 eV off on average (36% of their size), mostly too low. That missed our marks, but beat predicting no change between like cases. HSE06's isotropic hyperfine couplings were a median of 22% from 9 measured ones. That missed our marks, but beat predicting no change between like cases. A 4×4 k-mesh moved r²SCAN's formation energies of seven defects by up to 0.03 eV (about 1%) in a stack on Si that is 12 Å wide, and a Si vacancy's by 0.18 eV (about 5%) in one of 11 Å. The search for forms had one round unless the method says two, and it can miss a lower one, above all in a glass. After one round, a harder search put some charge over 0.1 eV lower in r²SCAN in 18 of 70 random defects, by 0.55 eV on average (19% of those formation energies) and up to 1.3. After two, a third round did so in 8 of 50 others, by 0.47 eV on average (23% of those formation energies) and up to 1.0. A state with fewer than two unpaired electrons had our DFT code's light search for lower electronic states, and its standard one lowered none of 180 such states. In 139 defects, VASP's r²SCAN levels on the same structures differed by 0.02 eV on average (0.8% of the first layer's HSE06 gap). In 73 cases drawn at random, a wider search from another seed found a passivated form over 0.1 eV lower in r²SCAN for 21, by up to 3.44 eV (74% of its binding energy). In 69 cases, VASP's r²SCAN binding energy on the same structures differed by 0.03 eV on average (0.5%).", "notes": ["The stack was built round an H atom at this site, so a larger passivant may have less room than one that was there as the insulator grew.", "In each charge the search preferred forms in which the passivant stays as a cap on that atom. One with other bonds can be lower.", "In HSE06 the passivant isn't only a cap, as it also bonds to other atoms: in charge +1, 0 and −1, Si125. Such a charge's energies aren't those of one bond.", "At a level outside the gap of Si₀.₇₅Ge₀.₂₅, one of the two charges would in time give its carrier to those bands. It stays at the defect here, since this thin cell's gap is wider or its own atoms hold it.", "With the passivant: In charge −1 the atoms ended in different forms in HSE06 and r²SCAN, so part of their difference is one of structure.", "With the passivant: In HSE06's charge +1 and 0 the defect's rebonding has left Ge103 short of a bond, about 4 Å away and 0.8 Å into the Si₀.₇₅Ge₀.₂₅ from interface 1, strained Si₀.₇₅Ge₀.₂₅(001) under SiO₂. In charge 0 an unpaired electron is centred there. A carrier on such an atom counts as staying at the defect, but the place given and the model of the images don't follow it there. ", "With the passivant: The defect may have further levels in its own layer's wider gap, since a charge whose orbital lies in the bands of Si₀.₇₅Ge₀.₂₅ can't be kept on it here.", "With the passivant: In charge +1 it lies 0.1 Å into the amorphous SiO₂ from interface 1, strained Si₀.₇₅Ge₀.₂₅(001) under SiO₂.", "With the passivant: In charge 0 it lies 0.1 Å into the amorphous SiO₂ from interface 1, strained Si₀.₇₅Ge₀.₂₅(001) under SiO₂."], "conventions": "Edges, levels and orbitals count from each functional's own valence edge of Si₀.₇₅Ge₀.₂₅, where that layer comes nearest to the bare defect. A built-in field makes that edge vary with depth, which moves any energy that changes the charge. A binding energy is what it takes to remove the passivant, and a reaction energy is negative where passivation gives energy off. An energy at an edge or at mid-gap has the Fermi level there in Si₀.₇₅Ge₀.₂₅, and each defect in its lowest held charge. Atoms keep their numbers in the clean stack, added ones follow those, and z runs across the layers. Each near atom is at its periodic image nearest the defect, so a bond may cross the cell's edge. An IAO charge is an atom's charge in our DFT code's intrinsic atomic orbitals.", "band_edges_eV": {"HSE06": {"Si₀.₇₅Ge₀.₂₅": {"valence": 0.0, "conduction": 0.91}, "amorphous SiO₂": {"valence": -3.74, "conduction": 3.73}}, "HISS": {"Si₀.₇₅Ge₀.₂₅": {"valence": 0.0, "conduction": 1.17}, "amorphous SiO₂": {"valence": -4.27, "conduction": 4.28}}, "TASK": {"Si₀.₇₅Ge₀.₂₅": {"valence": 0.0, "conduction": 0.84}, "amorphous SiO₂": {"valence": -3.57, "conduction": 4.93}}, "r²SCAN": {"Si₀.₇₅Ge₀.₂₅": {"valence": 0.0, "conduction": 0.57}, "amorphous SiO₂": {"valence": -3.14, "conduction": 3.22}}, "G₀W₀ from HSE06, in the bulk crystal, on HSE06's scale, with no like correction to the defect's levels": {"known_error": "G₀W₀'s edges aren't shown to be better than the hybrids'. It has no vertex terms or vibrations, its gap of Si is 1.41 eV, or 26% over the 1.12 measured at room temperature, and a start from r²SCAN made seven crystals' gaps 6 to 15% narrower.", "Si₀.₇₅Ge₀.₂₅": {"valence": -0.55, "conduction": 0.63}}}, "binding_energy_eV": {"against a free O atom": {"with both in charge +1": {"HSE06": 6.98, "HISS": 7.14, "r²SCAN": 7.26}, "with both in charge 0": {"HSE06": 6.88, "HISS": 7.03, "r²SCAN": 7.14}, "with both in charge −1": {"HSE06": 6.99, "HISS": 7.14, "r²SCAN": 7.25}, "at the valence edge": {"HSE06": 6.88, "HISS": 7.09, "r²SCAN": 7.14}, "at mid-gap": {"HSE06": 6.88, "HISS": 7.03, "r²SCAN": 7.14}, "at the conduction edge": {"HSE06": 6.99, "HISS": 7.14, "r²SCAN": 7.25}}}, "reaction_energy_at_mid-gap_eV": {"exchanging atoms with O₂ molecules": {"HSE06": -4.17, "HISS": -4.49, "r²SCAN": -4.31}, "from H₂O, giving off H₂": {"HSE06": -1.55, "HISS": -1.74, "r²SCAN": -1.82}}, "effect on the gap of Si₀.₇₅Ge₀.₂₅": {"bare, it has a deep level in the gap; with the passivant, it has a deep level in the gap": ["HSE06", "HISS", "TASK", "r²SCAN"]}, "lowest_held_charges_as_the_Fermi_level_rises_through_that_gap": {"bare": {"HSE06": ["0", "−1"], "HISS": ["0", "−1"], "TASK": ["0", "−1"], "r²SCAN": ["0", "−1"]}, "passivated": {"HSE06": ["0", "−1"], "HISS": ["+1", "0", "−1"], "TASK": ["0", "−1"], "r²SCAN": ["0", "−1"]}}, "charge_transition_levels_eV": {"bare": {"+1/0": {"HSE06": -0.12, "HISS": -0.05, "TASK": -0.42, "r²SCAN": -0.34}, "0/−1": {"HSE06": 0.79, "HISS": 1.11, "TASK": 0.63, "r²SCAN": 0.56}}, "passivated": {"+1/0": {"HSE06": -0.02, "HISS": 0.06, "TASK": -0.29, "r²SCAN": -0.22}, "0/−1": {"HSE06": 0.68, "HISS": 0.99, "TASK": 0.59, "r²SCAN": 0.45}}}, "agreement_of_the_functionals": {"spread_of_the_binding_energy_at_mid-gap": "0.26 eV, or 4% of HSE06's binding energy", "all_give_the_reaction_with_the_elements_one_sign": true}, "bare_at_mid-gap_in_HSE06": [{"charge": "0", "net_spin_moment_mu_B": 1, "atoms": [{"atom": "Si102", "bonds_angstrom": {"Si94": 2.317, "Si97": 2.336, "Ge91": 2.355}, "bond_angles_degrees": [108.2, 108.4, 113.1], "iao_charge": -0.09, "iao_charge_in_the_clean_stack": 0.02}], "largest_move_of_a_host_atom_angstrom": {"within 5 Å": 0.11, "beyond": 0.06}, "hirshfeld_spins": {"Si102": 0.57}, "hyperfine_couplings_MHz": [{"atom": "Si102", "isotope": "Si-29", "isotropic": -332.4, "principal_values": [-475.3, -261.7, -260.3]}, {"atom": "Si81", "isotope": "Si-29", "isotropic": -33.1, "principal_values": [-42.6, -29.4, -27.5]}, {"atom": "Si86", "isotope": "Si-29", "isotropic": -21.9, "principal_values": [-31.5, -17.6, -16.7]}, {"atom": "Si97", "isotope": "Si-29", "isotropic": -15.6, "principal_values": [-22.4, -13.3, -11.1]}], "localised_orbitals": [{"eV": -0.49, "spin": "up", "filling": 1.0, "share_on_the_near_atoms": 0.43, "largest_shares": {"Si102": 0.21, "Ge91": 0.04, "Si81": 0.04, "Si94": 0.03}}, {"eV": 1.13, "spin": "down", "filling": 0.0, "share_on_the_near_atoms": 0.51, "largest_shares": {"Si102": 0.27}}], "included_correction_for_periodic_images_eV": 0.0}], "passivated_in_HSE06": [{"charge": "+1", "net_spin_moment_mu_B": 0, "atoms": [{"atom": "O209", "bonds_angstrom": {"Si125": 1.633, "Si102": 1.671}, "bond_angles_degrees": [138.4], "iao_charge": -0.88}, {"atom": "Si102", "bonds_angstrom": {"O209": 1.671, "Si97": 2.359, "Ge91": 2.401, "Si94": 2.403}, "bond_angles_degrees": [101.1, 104.2, 105.3, 105.4, 117.4, 122.0], "iao_charge": 0.51, "iao_charge_in_the_clean_stack": 0.02}, {"atom": "Ge103", "bonds_angstrom": {"Si96": 2.299, "Ge95": 2.38, "Si105": 2.411}, "bond_angles_degrees": [110.8, 115.2, 125.5], "iao_charge": 0.16, "iao_charge_in_the_clean_stack": -0.24}, {"atom": "Si125", "bonds_angstrom": {"O201": 1.622, "O209": 1.633, "O152": 1.637, "O191": 1.642}, "bond_angles_degrees": [102.1, 104.1, 105.3, 106.6, 116.3, 123.2], "iao_charge": 1.83, "iao_charge_in_the_clean_stack": 1.51}], "new_bonds_angstrom": {"Si102–O209": 1.67, "Si125–O209": 1.63}, "broken_bonds_angstrom": {"Ge103–Si125": 3.91}, "largest_move_of_a_host_atom_angstrom": {"within 5 Å": 1.19, "beyond": 0.74}, "included_correction_for_periodic_images_eV": 0.02}, {"charge": "0", "net_spin_moment_mu_B": 1, "atoms": [{"atom": "O209", "bonds_angstrom": {"Si125": 1.634, "Si102": 1.674}, "bond_angles_degrees": [138.4], "iao_charge": -0.89}, {"atom": "Si102", "bonds_angstrom": {"O209": 1.674, "Si97": 2.357, "Si94": 2.402, "Ge91": 2.404}, "bond_angles_degrees": [101.4, 103.5, 105.4, 105.6, 117.6, 121.9], "iao_charge": 0.5, "iao_charge_in_the_clean_stack": 0.02}, {"atom": "Ge103", "bonds_angstrom": {"Si96": 2.322, "Si105": 2.383, "Ge95": 2.399}, "bond_angles_degrees": [104.5, 110.5, 118.4], "iao_charge": -0.11, "iao_charge_in_the_clean_stack": -0.24}, {"atom": "Si125", "bonds_angstrom": {"O201": 1.632, "O209": 1.634, "O152": 1.634, "O191": 1.635}, "bond_angles_degrees": [101.6, 103.5, 103.6, 104.6, 120.9, 124.2], "iao_charge": 1.83, "iao_charge_in_the_clean_stack": 1.51}], "new_bonds_angstrom": {"Si102–O209": 1.67, "Si125–O209": 1.63}, "broken_bonds_angstrom": {"Ge103–Si125": 3.63}, "largest_move_of_a_host_atom_angstrom": {"within 5 Å": 1.24, "beyond": 0.75}, "hirshfeld_spins": {"Ge103": 0.52}, "hyperfine_couplings_MHz": [{"atom": "Ge103", "isotope": "Ge-73", "isotropic": -129.0, "principal_values": [-185.4, -101.2, -100.4]}, {"atom": "Si100", "isotope": "Si-29", "isotropic": -40.9, "principal_values": [-48.2, -37.9, -36.5]}, {"atom": "Si87", "isotope": "Si-29", "isotropic": -35.0, "principal_values": [-43.3, -31.5, -30.1]}, {"atom": "Si105", "isotope": "Si-29", "isotropic": 18.0, "principal_values": [8.5, 22.0, 23.5]}], "included_correction_for_periodic_images_eV": 0.0, "near_atoms_angstrom": {"Si102": [0.19, -0.22, -0.79], "O209": [-0.19, 0.22, 0.79], "Si125": [-1.16, 1.27, 1.57], "Si97": [1.84, -1.87, -0.53], "Ge91": [1.16, 1.47, -2.2], "Si94": [-1.45, -1.18, -2.26], "O152": [-2.64, 0.78, 1.07], "O191": [-0.57, 2.73, 1.14], "O197": [1.45, -2.76, 0.76], "O171": [-3.09, -1.81, 0.36], "O108": [3.35, -1.28, -0.59], "O177": [1.84, -1.37, 2.89], "O201": [-1.29, 1.37, 3.19], "Si138": [1.2, -2.74, 2.35], "Si123": [-3.68, -0.48, 1.07], "O173": [-0.38, -2.78, 2.73], "O107": [2.02, -2.89, -1.77], "Si131": [0.65, 3.8, 1.09], "Si81": [2.53, 0.11, -3.62], "Ge103": [-2.9, 3.28, -0.91], "Ge95": [-4.16, 1.77, -2.28], "Si96": [-1.52, 4.4, -2.4], "Si105": [-4.34, 4.56, 0.48]}}, {"charge": "−1", "net_spin_moment_mu_B": 0, "atoms": [{"atom": "O209", "bonds_angstrom": {"Si102": 1.629, "Si125": 1.678}, "bond_angles_degrees": [141.4], "iao_charge": -0.89}, {"atom": "Si102", "bonds_angstrom": {"O209": 1.629, "Si97": 2.37, "Si94": 2.382, "Ge91": 2.388}, "bond_angles_degrees": [103.6, 104.0, 105.6, 110.0, 113.9, 118.2], "iao_charge": 0.54, "iao_charge_in_the_clean_stack": 0.02}], "new_bonds_angstrom": {"Si102–O209": 1.63, "Si125–O209": 1.68}, "largest_move_of_a_host_atom_angstrom": {"within 5 Å": 0.77, "beyond": 0.51}, "included_correction_for_periodic_images_eV": 0.09}], "run_times": ["r²SCAN relaxation in our DFT code, 10 runs (207 to 208 atoms): 37 to 158 s each on 16 vCPUs (AMD EPYC).", "search of the defect's forms with the learned potential PET-MAD, 3 runs (207 to 208 atoms): 171 to 731 s each on 16 vCPUs (AMD EPYC, Intel Xeon).", "r²SCAN single point with a search for lower states in our DFT code, 4 runs (207 to 208 atoms): 97 to 159 s each on 16 vCPUs (AMD EPYC).", "r²SCAN rough single points on the proposed forms in our DFT code, 6 runs (207 to 208 atoms): 13 to 110 s each on 16 vCPUs (AMD EPYC, AMD EPYC 9755).", "HSE06 relaxation in our DFT code, 4 runs (207 to 208 atoms): 185 to 458 s each on 16 vCPUs (AMD EPYC).", "HSE06 single point with a search for lower states in our DFT code, 4 runs (208 atoms): 29 to 43 s each on one H100.", "HSE06 single point with a search for lower states in our DFT code, 3 runs (207 atoms): 29 to 36 s each on one H200.", "HISS single point with a search for lower states in our DFT code, 4 runs (207 to 208 atoms): 46 to 76 s each on one H200.", "TASK single point with a search for lower states in our DFT code, 4 runs (207 to 208 atoms): 89 to 155 s each on 16 vCPUs (AMD EPYC).", "r²SCAN relaxation in our DFT code, 7 runs (208 atoms): 11 to 20 s each on one H100.", "relaxations with a learned potential, and not DFT, 4 runs (208 atoms): 5 to 12 s each on one shared H100.", "r²SCAN single point with a search for lower states in our DFT code, 3 runs (208 atoms): 10 to 14 s each on one H100.", "HSE06 relaxation in our DFT code, 4 runs (208 atoms): 14 to 23 s each on one H100.", "HISS single point with a search for lower states in our DFT code, 3 runs (208 atoms): 44 to 55 s each on one H100.", "TASK single point with a search for lower states in our DFT code, 3 runs (208 atoms): 12 to 25 s each on one H100."]}